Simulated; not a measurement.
{"series": "Knocking In, kicked with any ligands of its own, off bare amorphous InGaZnO₄, along the normal, after a modification (O replaced by 2 Cl)", "what_changes": "the coverage, and with it the site", "about": "These values are gathered from the members' own records, and the series may have further members that aren't given here. A pair of members is compared in the methods that have both. The methods disagree on it if two put it in opposite orders, each by more than any stated margin, and it's otherwise too close to tell if one is within that margin. Signs are counted likewise. A percentage is null where the mean size is within the margin. Agreement between methods doesn't show that they're right.", "quantities": [{"quantity": "the least kick that takes it off, in eV", "methods_and_checks": ["Molecular dynamics in r²SCAN in VASP, on few k-points, with each threshold found to within 3%. Where surfaces are compared, each has one site, chosen for its few bonds to the host, and beside a foreign atom if any is. It needn't be the easiest site. A group's atoms all get the same velocity, and the threshold for a recoil of just one of them could be quite different. A sample was searched again in other functionals. Three thresholds in r²SCAN were checked against electron-beam damage. A threshold's largest part is the energy to free an atom, which was checked by 24 elements' cohesive energies, without zero-point or spin–orbit terms. In r²SCAN those are a mean of 0.36 eV (6%) off, and the differences between elements 0.51 eV (25%), of which 94% have the right sign. The three thresholds meet the marks that were set beforehand, and those differences miss theirs, of 20%. Neither check has a surface of this sort, so it's unchecked."], "members": [{"member": "none: In from atom 62, with 4 bonds to O", "note": "It probably has to squeeze past another atom.", "r²SCAN": 13.8}, {"member": "4 in the cell, or 3.4 per nm²: InCl from atom 70, with 5 bonds to Cl and O", "note": "InCl₂ leaves. Its own record lists doubts.", "r²SCAN": 11.7}]}, {"quantity": "the frozen removal energy, in eV", "methods_and_checks": ["In VASP, on few k-points. The energy to take the kicked atoms far away with every atom frozen, theirs and the slab's, as single points on the r²SCAN structure. The slab and the free atoms are each neutral, and each the lowest that a few starting spins led to. The other methods start from r²SCAN's electronic states, and only rVV10 has long-range dispersion. Nothing relaxes, so it's more than a desorption energy. It can't be measured."], "members": [{"member": "none: In from atom 62, with 4 bonds to O", "r²SCAN": 10.32, "r²SCAN+rVV10": 10.56, "PBEsol": 10.94, "RPBE": 9.07, "HSE06": 10.08}, {"member": "4 in the cell, or 3.4 per nm²: InCl from atom 70, with 5 bonds to Cl and O", "note": "Its own record lists doubts.", "r²SCAN": 6.77, "r²SCAN+rVV10": 7.17, "PBEsol": 6.44, "RPBE": 4.79, "HSE06": 6.83}], "agreement": {"margin": 0.1, "all methods": {"on_each_member's_sign": {"agree": 2, "disagree": 0}, "on_each_pair's_order": {"agree": 1, "disagree": 0}}, "r²SCAN+rVV10 against r²SCAN": {"on_each_member's_sign": {"agree": 2, "disagree": 0}, "on_each_pair's_order": {"agree": 1, "disagree": 0}, "mean_difference": 0.32, "mean_absolute_difference_as_percent_of_the_mean_size": 3.7, "mean_absolute_difference_in_changes_between_members_as_percent_of_their_mean_size": 4.5}, "PBEsol against r²SCAN": {"on_each_member's_sign": {"agree": 2, "disagree": 0}, "on_each_pair's_order": {"agree": 1, "disagree": 0}, "mean_difference": 0.145, "mean_absolute_difference_as_percent_of_the_mean_size": 5.6, "mean_absolute_difference_in_changes_between_members_as_percent_of_their_mean_size": 26.8}, "RPBE against r²SCAN": {"on_each_member's_sign": {"agree": 2, "disagree": 0}, "on_each_pair's_order": {"agree": 1, "disagree": 0}, "mean_difference": -1.61, "mean_absolute_difference_as_percent_of_the_mean_size": 18.9, "mean_absolute_difference_in_changes_between_members_as_percent_of_their_mean_size": 20.6}, "HSE06 against r²SCAN": {"on_each_member's_sign": {"agree": 2, "disagree": 0}, "on_each_pair's_order": {"agree": 1, "disagree": 0}, "mean_difference": -0.09, "mean_absolute_difference_as_percent_of_the_mean_size": 1.8, "mean_absolute_difference_in_changes_between_members_as_percent_of_their_mean_size": 8.5}}}]}